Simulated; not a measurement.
{"title": "B(CH₃)₃(g) → B(CH₃)₂* + CH₃*, at neighbouring atoms of two dimers in one row (bare Si and bare Si) on otherwise H-covered Si(001)-2×1", "sort": "dissociative adsorption", "process": "epitaxy on Si from the vapour, or its doping, pretreatment or contamination", "equation": "B(CH₃)₃(g) → B(CH₃)₂* + CH₃*", "surface": "H-covered Si(001)-2×1: rows of dimers, eight to a cell. Each dangling bond bears H, except at the reacting site. The site is neighbouring atoms of two dimers in one row (Si and Si), which are bare. What it costs to uncover a site isn't counted. In the equation, * marks a group on the surface.", "molecules": ["trimethylborane"], "series": [{"series": "dissociative adsorption, as the reaction changes (crystal: Si; face: (001)-2×1; cover of the other sites: H; at neighbouring atoms of two dimers in one row (bare Si and bare Si))", "what_changes": "the reaction", "here": "B(CH₃)₃(g) → B(CH₃)₂* + CH₃*"}, {"series": "dissociative adsorption, as the site changes (reaction: B(CH₃)₃(g) → B(CH₃)₂* + CH₃*; crystal: Si; face: (001)-2×1; cover of the other sites: H)", "what_changes": "the site", "here": "at neighbouring atoms of two dimers in one row (bare Si and bare Si)"}], "method": {"slab": "The slab has 7 atomic layers, and was built at the bulk's r²SCAN+rVV10 lattice constants. Its lowest two layers are held, as is the underside's ending of H. The top's reconstruction and cover were chosen, and weren't tested against others. For this record DFT relaxed all but the 64 held atoms of the slab's 158 (Si₁₁₂H₄₆), in a periodic cell of 15.37 by 15.37 Å at 90° (2.36 nm²) that is 25 Å high.", "dft": "Plane-wave PAW DFT in our DFT code, with a cutoff of 510 eV (around which the plane waves fade out), the single k-point (0.25, 0.25), Gaussian smearing of 0.02 eV and a dipole correction. Each gas is one molecule in a box, at the same cutoff. Structures were converged on r²SCAN+rVV10's own forces, to 0.03 eV/Å unless a doubt says otherwise, by our optimiser, in which a learned potential only chooses the next point. Each energy is then a single point with a search for lower electronic states, magnetic ones included. The values in HSE06-D3(BJ), rev-vdW-DF2 and RPBE are such single points on r²SCAN+rVV10's structures, and not those methods' own minima or saddles. RPBE has no dispersion term, so can put a state that dispersion binds, as it does a large adsorbed molecule, far too high.", "search": "Paths were searched with the potential PET-MAD (PET-MAD-S 1.6, learned from r²SCAN without spin), with D3(BJ) added. From 2 choices of reacting atoms it relaxed 97 poses with the bonds half made, tried to climb from 3 of them to saddles, and drove the bonds from 10 other starts, and found 10 paths, repeats included. One of the lowest paths was then tried in DFT. Each saddle has a negative curvature in DFT, and was followed down on both sides. A lower path, or another reaction altogether, may exist. Any barrier between the gas and the path's start wasn't searched for in DFT.", "zero_point_terms": "They are harmonic, from the vibrations of 14 atoms at and around the reacting bonds, with all the others held. Each is for r²SCAN+rVV10's own states, and needn't suit a method whose value is between others. None is given for a value whose free molecule isn't wholly among those atoms."}, "known_errors": ["This sort of step missed our check against measurements. Against 3 measured activation energies of hydrides' and HCl's sticking on Si(001) and Ge(001), with zero-point terms added and the lowest of our mechanisms for each, r²SCAN+rVV10 was off by 0.33 eV on average (98% of their mean size), and too low in each. On the same structures the error was 0.26 eV (77%) in HSE06-D3(BJ), 0.21 eV (62%) in rev-vdW-DF2, 0.19 eV (57%) in RPBE. An apparent activation energy of sticking is only a rough measure of the saddle's energy from the gas.", "In 94 random steps of this kind, a second search with two to four times the tries found a path more than 0.1 eV lower, or one with no barrier, in 6, where barriers averaged 1.0 eV. Six slower ones hadn't ended, and neither search can find a mechanism that wasn't among its routes.", "On our structures, mostly of non-metals, VASP's single points repeated 133 of r²SCAN+rVV10's barriers to 0.008 eV on average (1% of their mean size), and 159 reaction energies to 0.012 eV (1%). A finer k-mesh moved such values by under 0.01 eV on average (under 1%), and by 0.17 eV at most.", "Energies are electronic ones, extrapolated to no smearing, with no zero-point, thermal or entropy terms and no spin–orbit coupling. They hold for this slab and coverage, and the slab's size wasn't varied for this case."], "reacting_bonds": {"site_and_mechanism": "B(CH₃)₂ goes to a surface Si atom and CH₃ to the other", "bonds_to_form": ["B159–Si11", "C160–Si15"], "bonds_to_break": ["B159–C160"]}, "outcome": "One saddle was found on the path.", "values": [{"quantity": "barrier", "definition": "The energy of the saddle less that of the adsorbed complex. The path itself starts 0.07 eV above the latter, and no barrier between those two was calculated.", "eV": {"r²SCAN+rVV10": 0.18, "HSE06-D3(BJ)": 0.16, "rev-vdW-DF2": 0.26, "RPBE": 0.22}, "agreement": "The slab's 3 methods with dispersion span 0.10 eV, or 56% of r²SCAN+rVV10's value.", "zero_point_term_to_add_eV": {"r²SCAN+rVV10": 0.01}}, {"quantity": "saddle's energy from the gas", "definition": "The energy of the saddle less that of the reactants apart. It's negative where the saddle lies below the gas's level.", "eV": {"r²SCAN+rVV10": -0.32, "HSE06-D3(BJ)": -0.41, "rev-vdW-DF2": -0.46, "RPBE": 0.38}, "agreement": "The slab's 3 methods with dispersion agree on the sign, and span 0.14 eV, or 44% of r²SCAN+rVV10's value. RPBE, without dispersion, has the opposite sign to r²SCAN+rVV10."}, {"quantity": "reverse barrier", "definition": "The energy of the saddle less that of the path's end.", "eV": {"r²SCAN+rVV10": 1.97, "HSE06-D3(BJ)": 1.99, "rev-vdW-DF2": 1.83, "RPBE": 1.97}, "agreement": "The slab's 3 methods with dispersion span 0.16 eV, or 8% of r²SCAN+rVV10's value.", "zero_point_term_to_add_eV": {"r²SCAN+rVV10": -0.05}}, {"quantity": "largest rise", "definition": "Each method's own largest rise from one state to a later one, between the reactants and the products, among the states that it calculated. In r²SCAN+rVV10 it's from the adsorbed complex to the saddle.", "eV": {"r²SCAN+rVV10": 0.18, "HSE06-D3(BJ)": 0.16, "rev-vdW-DF2": 0.26, "RPBE": 0.38}, "agreement": "The slab's 3 methods with dispersion span 0.10 eV, or 56% of r²SCAN+rVV10's value.", "zero_point_term_to_add_eV": {"r²SCAN+rVV10": 0.01}}, {"quantity": "adsorption energy", "definition": "The energy of the adsorbed complex less that of the reactants apart. It's negative where the gas binds, before it reacts. Only places near the reacting sites were searched.", "eV": {"r²SCAN+rVV10": -0.5, "HSE06-D3(BJ)": -0.57, "rev-vdW-DF2": -0.72, "RPBE": 0.16}, "agreement": "The slab's 3 methods with dispersion agree on the sign, and span 0.22 eV, or 44% of r²SCAN+rVV10's value. RPBE, without dispersion, has the opposite sign to r²SCAN+rVV10."}, {"quantity": "reaction energy", "definition": "The energy of the path's end less that of the reactants apart. It's negative where the step releases energy. The product is the minimum in which this path ends, and may not be the lowest.", "eV": {"r²SCAN+rVV10": -2.29, "HSE06-D3(BJ)": -2.39, "rev-vdW-DF2": -2.29, "RPBE": -1.58}, "agreement": "The slab's 3 methods with dispersion agree on the sign, and span 0.10 eV, or 4% of r²SCAN+rVV10's value. RPBE, without dispersion, has the same sign as r²SCAN+rVV10."}], "rate_constants": {"about": "log₁₀ of rates in s⁻¹ over one saddle at one site, by harmonic transition-state theory. Each takes its method's energies, and r²SCAN+rVV10's quantum vibrations of the atoms that the zero-point terms cover, with those under 50 cm⁻¹ raised to that. The spread is that of the methods with dispersion. It isn't the whole error, since tunnelling, other paths, anharmonic motion and the other atoms' entropy are left out. None is given where a barrier is too low for the theory, or from a molecule that the method binds by under 3kT. They haven't been checked against measurements, and aren't rates of growth or etching.", "tables": [{"of": "From the adsorbed complex over the saddle. The molecule can desorb instead, so this doesn't rank gases by how readily they react.", "rates": [{"celsius": 400, "log10_per_second": {"r²SCAN+rVV10": 11.3, "HSE06-D3(BJ)": 11.4, "rev-vdW-DF2": 10.7, "RPBE": null}, "spread_in_decades": 0.7}, {"celsius": 600, "log10_per_second": {"r²SCAN+rVV10": 11.6, "HSE06-D3(BJ)": 11.7, "rev-vdW-DF2": 11.2, "RPBE": null}, "spread_in_decades": 0.5}, {"celsius": 800, "log10_per_second": {"r²SCAN+rVV10": 11.9, "HSE06-D3(BJ)": 11.9, "rev-vdW-DF2": 11.5, "RPBE": null}, "spread_in_decades": 0.4}, {"celsius": 1000, "log10_per_second": {"r²SCAN+rVV10": 12.0, "HSE06-D3(BJ)": 12.1, "rev-vdW-DF2": 11.7, "RPBE": null}, "spread_in_decades": 0.4}]}, {"of": "Backwards from the path's end over the saddle.", "rates": [{"celsius": 400, "log10_per_second": {"r²SCAN+rVV10": -1.9, "HSE06-D3(BJ)": -2.0, "rev-vdW-DF2": -0.8, "RPBE": -1.8}, "spread_in_decades": 1.2}, {"celsius": 600, "log10_per_second": {"r²SCAN+rVV10": 1.4, "HSE06-D3(BJ)": 1.4, "rev-vdW-DF2": 2.3, "RPBE": 1.5}, "spread_in_decades": 0.9}, {"celsius": 800, "log10_per_second": {"r²SCAN+rVV10": 3.5, "HSE06-D3(BJ)": 3.5, "rev-vdW-DF2": 4.2, "RPBE": 3.6}, "spread_in_decades": 0.7}, {"celsius": 1000, "log10_per_second": {"r²SCAN+rVV10": 5.0, "HSE06-D3(BJ)": 4.9, "rev-vdW-DF2": 5.6, "RPBE": 5.0}, "spread_in_decades": 0.7}]}]}, "notes": ["HSE06-D3(BJ)'s values are less sure, since the program warned of the adsorbed complex (dispersion reference change)."], "states": {"about": "All of these are r²SCAN+rVV10's, unless a key names another method. An atom's number is its place in the cell, and a bonded neighbour is any atom within about 1.3 times the sum of the covalent radii, which at a saddle can be a mere contact. Energies count from the surface before the step, with any arriving gas far away. An imaginary wavenumber is from DFT's curvature along a direction that the optimiser's model gave, so its size is a lower limit. Stiff vibrations are the harmonic ones above 1300 cm⁻¹, of the atoms around the reacting bonds alone. Bader's charges are left out where their basins were doubtful, and on a slab with covalent bonds between like atoms, where their signs can mislead. Löwdin's are on another scale, and are too positive by the electrons that their orbitals miss, as their mean shows. Atoms' moments are Hirshfeld's. A slab's gap and edges are those of the whole thin slab at its k-points, surface states and underside included, so they aren't the material's own. Those points omit Γ, so they can overstate even the slab's gap, and serve only to compare states. Where a molecule has no bound empty level, its LUMO is a state of its box. The dipole is the whole cell's, and is positive where its positive end is on top.", "in_order": [{"state": "the surface before the step", "is": "a minimum", "bonded_neighbours_Å": {"Si11": "Si27 2.34, Si23 2.34, Si12 2.40", "Si15": "Si31 2.34, Si27 2.34, Si16 2.40"}, "loewdin_charges_e": {"Si11": 0.03, "Si15": 0.02, "mean of all atoms": 0.04}, "moments_muB": {"cell": 0.0, "Si15": -0.57, "Si11": 0.57}, "gap_eV": {"r²SCAN+rVV10": 1.24, "HSE06-D3(BJ)": 1.55}, "band_edges_from_the_vacuum_eV": {"r²SCAN+rVV10": {"highest_filled": -5.13, "lowest_empty": -3.89}, "HSE06-D3(BJ)": {"highest_filled": -5.3, "lowest_empty": -3.74}}, "dipole_e_Å": 0.19}, {"state": "the arriving gas", "is": "a molecule of BC₃H₉", "lengths_Å": {"B159–C160": 1.57}, "stiff_vibrations_per_cm": [1317, 1442, 1470, 2993, 3061, 3101], "bonded_neighbours_Å": {"B159": "C168 1.57, C164 1.57, C160 1.57", "C160": "H162 1.09, H163 1.09, H161 1.10, B159 1.57"}, "loewdin_charges_e": {"B159": 0.45, "C160": -0.63, "mean of all atoms": 0.03}, "homo_lumo_gap_eV": {"r²SCAN+rVV10": 6.68, "HSE06-D3(BJ)": 7.56}}, {"state": "the adsorbed complex", "is": "a minimum off the path, the lowest that was found with the gas whole, which may lie at another site", "energy_eV": -0.5, "lengths_Å": {"B159–C160": 1.61, "B159–Si15": 2.13, "H162–Si11": 2.03}, "stiff_vibrations_per_cm": [1342, 1424, 2384, 3011, 3073], "bonded_neighbours_Å": {"Si11": "Si27 2.31, Si23 2.34, Si12 2.39", "Si15": "B159 2.13, Si27 2.36, Si31 2.39, Si16 2.41", "B159": "C160 1.61, C164 1.61, C168 1.64, Si15 2.13", "C160": "H163 1.09, H161 1.10, H162 1.15, B159 1.61", "H162": "C160 1.15"}, "loewdin_charges_e": {"Si11": 0.24, "Si15": 0.17, "B159": 0.01, "C160": -0.5, "H162": 0.11, "mean of all atoms": 0.04}, "gap_eV": {"r²SCAN+rVV10": 1.16, "HSE06-D3(BJ)": 1.56}, "dipole_e_Å": -0.03, "other_bonds_since_the_reactants": "Si15–B159 formed"}, {"state": "the path's start", "is": "a minimum", "energy_eV": -0.42, "lengths_Å": {"B159–Si11": 2.15, "C160–Si15": 2.94, "B159–C160": 1.62}}, {"state": "the saddle", "is": "a saddle", "energy_eV": -0.32, "lengths_Å": {"B159–Si11": 2.14, "C160–Si15": 2.29, "B159–C160": 1.8}, "angles_deg": {"C160–B159–Si11": 102, "B159–C160–Si15": 127}, "imaginary_wavenumber_per_cm": 431, "stiff_vibrations_per_cm": [1428, 2960, 3131, 3166], "bonded_neighbours_Å": {"Si11": "B159 2.14, Si27 2.37, Si23 2.40, Si12 2.42", "Si15": "C160 2.29, Si27 2.34, Si31 2.37, Si16 2.40", "B159": "C168 1.60, C164 1.60, C160 1.80, Si11 2.14", "C160": "H161 1.09, H163 1.09, H162 1.10, B159 1.80, Si15 2.29"}, "loewdin_charges_e": {"Si11": 0.11, "Si15": 0.29, "B159": 0.04, "C160": -0.57, "mean of all atoms": 0.04}, "gap_eV": {"r²SCAN+rVV10": 1.92, "HSE06-D3(BJ)": 2.38}, "dipole_e_Å": 0.15}, {"state": "the path's end", "is": "a minimum", "energy_eV": -2.29, "lengths_Å": {"B159–Si11": 2.02, "C160–Si15": 1.89, "B159–C160": 4.07}, "stiff_vibrations_per_cm": [1444, 1446, 3016, 3101, 3105], "bonded_neighbours_Å": {"Si11": "B159 2.02, Si27 2.36, Si23 2.38, Si12 2.41", "Si15": "C160 1.89, Si31 2.36, Si27 2.36, Si16 2.41", "B159": "C168 1.56, C164 1.56, Si11 2.02", "C160": "H161 1.09, H162 1.09, H163 1.09, Si15 1.89"}, "loewdin_charges_e": {"Si11": 0.12, "Si15": 0.36, "B159": 0.19, "C160": -0.72, "mean of all atoms": 0.04}, "gap_eV": {"r²SCAN+rVV10": 1.97, "HSE06-D3(BJ)": 2.42}, "dipole_e_Å": 0.49}]}, "structures": {"about": "Positions in Å of the reacting groups and the atoms that hold them, with the vacuum along +z. The slab is periodic in its plane, so two bonded atoms may be printed a cell apart. The minima and saddles are r²SCAN+rVV10's.", "the path's start": "Si11 8.41 7.78 15.16; Si12 10.82 7.69 14.98; Si15 8.48 11.44 14.68; Si16 10.86 11.50 14.96; Si23 7.81 5.85 13.86; Si27 7.81 9.49 13.65; Si31 7.75 13.48 13.79; B159 7.73 8.46 17.08; C160 7.25 10.00 16.92; H161 7.10 10.51 17.89; H162 8.08 10.66 16.46; H163 6.35 10.16 16.32; C164 8.97 8.32 18.10; H165 8.63 8.59 19.11; H166 9.37 7.30 18.17; H167 9.82 8.98 17.88; C168 6.46 7.50 17.39; H169 6.77 6.46 17.54; H170 5.96 7.83 18.31; H171 5.70 7.50 16.61", "the saddle": "Si11 8.37 7.81 15.16; Si12 10.79 7.71 14.98; Si15 8.48 11.43 14.81; Si16 10.87 11.52 14.92; Si23 7.79 5.86 13.88; Si27 7.86 9.53 13.61; Si31 7.76 13.47 13.83; B159 7.71 8.61 17.03; C160 7.83 10.38 16.74; H161 7.77 11.02 17.62; H162 8.86 10.26 16.39; H163 6.97 10.46 16.07; C164 8.72 8.25 18.22; H165 8.39 8.72 19.16; H166 8.73 7.17 18.40; H167 9.75 8.56 18.06; C168 6.16 8.28 17.25; H169 5.99 7.20 17.39; H170 5.77 8.78 18.15; H171 5.53 8.59 16.41", "the path's end": "Si11 8.41 7.70 15.04; Si12 10.82 7.68 14.97; Si15 8.39 11.53 15.02; Si16 10.80 11.53 14.98; Si23 7.81 5.78 13.78; Si27 7.80 9.61 13.78; Si31 7.80 13.44 13.77; B159 7.74 7.50 16.93; C160 7.72 11.56 16.78; H161 8.06 12.46 17.31; H162 8.06 10.69 17.34; H163 6.63 11.56 16.78; C164 8.61 6.68 17.94; H165 8.04 6.23 18.76; H166 9.27 5.92 17.50; H167 9.29 7.42 18.40; C168 6.38 8.11 17.39; H169 5.67 7.28 17.39; H170 6.41 8.47 18.43; H171 5.96 8.89 16.75"}, "run_times": ["relaxations with the learned potential PET-MAD and D3(BJ) (158 atoms): 51 s on 8 vCPUs (AMD EPYC).", "r²SCAN+rVV10 relaxation in our DFT code, with the learned potential PET-MAD choosing the steps, 7 runs (158 to 171 atoms): 43 to 658 s each on 16 vCPUs (AMD EPYC, Intel Xeon).", "r²SCAN+rVV10 single point in our DFT code, with a search for lower electronic states, 10 runs (158 to 171 atoms): 181 to 860 s each on 16 vCPUs (AMD EPYC, Intel Xeon).", "search for the step's paths with the learned potential PET-MAD and D3(BJ) (171 atoms): 2,295 s on 16 vCPUs (AMD EPYC).", "r²SCAN+rVV10 relaxation of a molecule in our DFT code, with the learned potential PET-MAD choosing the steps (13 atoms): 23 s on 8 vCPUs (AMD EPYC).", "r²SCAN+rVV10 single point of a molecule in our DFT code, with a search for lower electronic states (13 atoms): 23 s on 8 vCPUs (AMD EPYC).", "r²SCAN+rVV10 search for saddles and their ends in our DFT code, with the learned potential PET-MAD choosing the steps (171 atoms): 1,190 s on 16 vCPUs (AMD EPYC).", "rev-vdW-DF2 single point of a molecule in our DFT code, with a search for lower electronic states (13 atoms): 14 s on 8 vCPUs (AMD EPYC).", "RPBE single point of a molecule in our DFT code, with a search for lower electronic states (13 atoms): 8 s on 8 vCPUs (AMD EPYC).", "HSE06-D3(BJ) single point of a molecule in our DFT code, with a search for lower electronic states (13 atoms): 18 s on 8 vCPUs (AMD EPYC).", "rev-vdW-DF2 single point in our DFT code, with a search for lower electronic states (158 atoms): 177 s on 16 vCPUs (AMD EPYC).", "RPBE single point in our DFT code, with a search for lower electronic states (158 atoms): 117 s on 16 vCPUs (AMD EPYC).", "HSE06-D3(BJ) single point in our DFT code, with a search for lower electronic states (158 atoms): 20 s on one H200.", "rev-vdW-DF2 single points on 3 structures in our DFT code, with a search for lower electronic states (171 atoms): 252 s on 16 vCPUs (AMD EPYC).", "RPBE single points on 3 structures in our DFT code, with a search for lower electronic states (171 atoms): 381 s on 16 vCPUs (Intel Xeon).", "HSE06-D3(BJ) single points on 3 structures in our DFT code, with a search for lower electronic states (171 atoms): 3,669 s on 16 vCPUs (Intel Xeon).", "r²SCAN+rVV10 force constants by finite differences in our DFT code, 4 runs (158 to 171 atoms): 923 to 4,503 s each on 16 vCPUs (AMD EPYC, Intel Xeon).", "r²SCAN+rVV10 force constants by finite differences in our DFT code (13 atoms): 209 s on 8 vCPUs (AMD EPYC)."]}